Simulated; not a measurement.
{"series": "Reduction of Au(III) with 1 × L, at a net charge of +1, to Au(I), with no proton", "what_changes": "the ligand L", "about": "These values are gathered from the members' own records, and the series may have further members that aren't given here. A pair of members is compared in the methods that have both. The methods disagree on it if two put it in opposite orders, each by more than any stated margin, and it's otherwise too close to tell if one is within that margin. Signs are counted likewise. A percentage is null where the mean size is within the margin. Agreement between methods doesn't show that they're right.", "quantities": [{"quantity": "standard potential against the hydrogen electrode, in V, with 12 outer waters", "methods_and_checks": ["Single points in def2-TZVPD and SMD water, with any CCSD(T) in a local approximation (DLPNO) and near its basis limit, on B3LYP-D4's structures and vibrations of the lowest forms that a learned potential proposed, at 25 °C. Any CCSD(T) has ωB97M-V's outer waters. All methods share their arrangements, which scatter by about 6 kJ/mol a solute, so small differences between members may be chance. Against 76 potentials that were measured, or follow from measured constants, ωB97M-V's values with 12 outer waters were 0.20 V off on average (34% of their mean size), with a mean error of +0.12. The other methods' average misses were: PBE0-D3(BJ) 0.19, r²SCAN-D4 0.31, CCSD(T) 0.08 (on 12). Between like-charged cases that differ only in the ion or the ligand, the 104 changes were off by 35% of their measured mean size, and 96% of the 83 of 0.2 V or more had the right sign. Within one oxidation state, the 46 changes were off by 14% of their measured mean size, and 100% of the 35 of 0.2 V or more had the right sign. The check of ωB97M-V, whose marks were 0.3 V, 50% and 85%, was passed."], "members": [{"member": "chloride", "note": "[AuCl(OH)(H₂O)₂]⁺ + 2 e⁻ ⇌ [AuCl(OH)]⁻ + 2 H₂O.", "ωB97M-V": 1.13, "PBE0-D3(BJ)": 1.17, "r²SCAN-D4": 0.93, "CCSD(T)": 1.11}, {"member": "oxalate", "note": "[Au(C₂O₄)(H₂O)₂]⁺ + 2 e⁻ ⇌ [Au(C₂O₄)(H₂O)]⁻ + H₂O.", "ωB97M-V": 1.21, "PBE0-D3(BJ)": 1.18, "r²SCAN-D4": 0.92, "CCSD(T)": 1.1}], "agreement": {"margin": 0.05, "all methods": {"on_each_member's_sign": {"agree": 2, "disagree": 0}, "on_each_pair's_order": {"agree": 0, "disagree": 0, "too_close_to_tell": 1}}, "PBE0-D3(BJ) against ωB97M-V": {"on_each_member's_sign": {"agree": 2, "disagree": 0}, "on_each_pair's_order": {"agree": 0, "disagree": 0, "too_close_to_tell": 1}, "mean_difference": 0.005, "mean_absolute_difference_as_percent_of_the_mean_size": 3.0, "mean_absolute_difference_in_changes_between_members_as_percent_of_their_mean_size": 87.5}, "r²SCAN-D4 against ωB97M-V": {"on_each_member's_sign": {"agree": 2, "disagree": 0}, "on_each_pair's_order": {"agree": 0, "disagree": 0, "too_close_to_tell": 1}, "mean_difference": -0.245, "mean_absolute_difference_as_percent_of_the_mean_size": 20.9, "mean_absolute_difference_in_changes_between_members_as_percent_of_their_mean_size": 112.5}, "CCSD(T) against ωB97M-V": {"on_each_member's_sign": {"agree": 2, "disagree": 0}, "on_each_pair's_order": {"agree": 0, "disagree": 0, "too_close_to_tell": 1}, "mean_difference": -0.065, "mean_absolute_difference_as_percent_of_the_mean_size": 5.6, "mean_absolute_difference_in_changes_between_members_as_percent_of_their_mean_size": 112.5}}}, {"quantity": "standard potential against the hydrogen electrode, in V, with no outer waters", "methods_and_checks": ["Single points in def2-TZVPD and SMD water, with any CCSD(T) in a local approximation (DLPNO) and near its basis limit, on B3LYP-D4's structures and vibrations of the lowest forms that a learned potential proposed, at 25 °C. Each species' form was chosen by ωB97M-V, allowing for outer waters, and so needn't be its lowest without them, or in another method. Against 76 potentials that were measured, or follow from measured constants, ωB97M-V's values with no outer waters were 0.47 V off on average (83% of their mean size), with a mean error of +0.43. The other methods' average misses were: PBE0-D3(BJ) 0.36, r²SCAN-D4 0.27, LC-ωPBE-D3(BJ) 0.44, CCSD(T) 0.29 (on 12). Between like-charged cases that differ only in the ion or the ligand, the 104 changes were off by 29% of their measured mean size, and 99% of the 83 of 0.2 V or more had the right sign. Within one oxidation state, the 46 changes were off by 18% of their measured mean size, and 100% of the 35 of 0.2 V or more had the right sign. The check of ωB97M-V, whose marks were 0.3 V, 50% and 85%, was missed."], "members": [{"member": "chloride", "note": "[AuCl(OH)(H₂O)₂]⁺ + 2 e⁻ ⇌ [AuCl(OH)]⁻ + 2 H₂O.", "ωB97M-V": 1.53, "PBE0-D3(BJ)": 1.36, "r²SCAN-D4": 1.18, "LC-ωPBE-D3(BJ)": 1.33, "CCSD(T)": 1.41}, {"member": "oxalate", "note": "[Au(C₂O₄)(H₂O)₂]⁺ + 2 e⁻ ⇌ [Au(C₂O₄)(H₂O)]⁻ + H₂O.", "ωB97M-V": 1.54, "PBE0-D3(BJ)": 1.33, "r²SCAN-D4": 1.1, "LC-ωPBE-D3(BJ)": 1.32, "CCSD(T)": 1.34}], "agreement": {"margin": 0.05, "all methods": {"on_each_member's_sign": {"agree": 2, "disagree": 0}, "on_each_pair's_order": {"agree": 0, "disagree": 0, "too_close_to_tell": 1}}, "PBE0-D3(BJ) against ωB97M-V": {"on_each_member's_sign": {"agree": 2, "disagree": 0}, "on_each_pair's_order": {"agree": 0, "disagree": 0, "too_close_to_tell": 1}, "mean_difference": -0.19, "mean_absolute_difference_as_percent_of_the_mean_size": 12.4, "mean_absolute_difference_in_changes_between_members_as_percent_of_their_mean_size": null}, "r²SCAN-D4 against ωB97M-V": {"on_each_member's_sign": {"agree": 2, "disagree": 0}, "on_each_pair's_order": {"agree": 0, "disagree": 0, "too_close_to_tell": 1}, "mean_difference": -0.395, "mean_absolute_difference_as_percent_of_the_mean_size": 25.7, "mean_absolute_difference_in_changes_between_members_as_percent_of_their_mean_size": null}, "LC-ωPBE-D3(BJ) against ωB97M-V": {"on_each_member's_sign": {"agree": 2, "disagree": 0}, "on_each_pair's_order": {"agree": 0, "disagree": 0, "too_close_to_tell": 1}, "mean_difference": -0.21, "mean_absolute_difference_as_percent_of_the_mean_size": 13.7, "mean_absolute_difference_in_changes_between_members_as_percent_of_their_mean_size": null}, "CCSD(T) against ωB97M-V": {"on_each_member's_sign": {"agree": 2, "disagree": 0}, "on_each_pair's_order": {"agree": 0, "disagree": 0, "too_close_to_tell": 1}, "mean_difference": -0.16, "mean_absolute_difference_as_percent_of_the_mean_size": 10.4, "mean_absolute_difference_in_changes_between_members_as_percent_of_their_mean_size": null}}}]}